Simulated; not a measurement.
{"formula": "K3AgU2S6", "space_group": "C2/m", "property": "orbital make-up of the electronic states", "method": {"name": "r²SCAN+rVV10, with Löwdin's projections of the states", "program": "our DFT code", "known_error": "In our tests on 61 crystals, our DFT code and VASP agreed within 0.05 eV on a centre and 1 point on a share nine times in ten, but another choice of orbitals often changes a share by 10 to 60% of itself, and typically moves a centre by 0.1 eV, or by 0.3 for an early metal's d and 0.7 for a metal's p."}, "notes": ["Our DFT code projects the states on free atoms' orbitals, made orthogonal by Löwdin's method, and our own script averages over energy, so counts and shares are approximate.", "A shell's centre is the mean energy of the middle 80% of its filled states, over all its element's atoms, and its marks are the means around their 10% and 90% points. Its count includes its share of the bonds, so a formally empty shell has one too.", "Energies are from the Fermi level, and states are counted down to −12 eV, or −17 for K 3p, U 6d and S 3p. A shell may have gaps between its marks, so its centre is a mean and needn't be a level. Weight in a distant band can pull a mark far out, and the centre too.", "In reality the 5f states of U are much changed by spin–orbit coupling and by correlation, which are left out, so their figures are only a rough guide.", "Densities of states are of both spins, and are converged to about 5%, except beside narrow peaks and in dips. Those at the Fermi level are averaged over about 0.1 eV, so beside a steep edge they take in its tail.", "The empty d shell of K isn't projected on, though those of Ca, Sr and Ba are. So the other atoms' figures take in part of that weight, and can read up to about a fifth higher than they would beside one of those three.", "The rest of the states lies in shells that aren't named, such as most elements' outer s, or in no orbital, as between the atoms. Most metals' empty p shells aren't projected on, so their neighbours' counts and shares take in part of that weight.", "The d shell of U is wide enough to take in part of the neighbours' states, so its weight in the filled states and at the Fermi level can be too high.", "The remaining notes are on the crystal's structure and ground state.", "A partly filled 5f shell has several states in r²SCAN, and a calculation can end in one that is up to 0.1 eV per atom above the lowest, with another gap and another ranking of the magnetic orders.", "The ground state's moments on uranium are the spins alone, without the orbital moments that spin–orbit coupling brings. The real moments on uranium, and their order, may be quite different, or they may vanish.", "r²SCAN puts the filled 5f levels of uranium too high and the empty ones too low, which can close a gap, and then makes its magnetic order unreliable.", "The ground state's two gaps alone don't show whether spin–orbit coupling has inverted the bands.", "r²SCAN+rVV10 can give a metal moments that are too large, or that the real one lacks, and can choose the wrong order."], "caution": "The crystal's structure or ground state is in some doubt; see the notes after the results.", "values": {"filled_shells": {"K 3p": {"electrons_per_atom": 6.0, "centre_eV": -14.48, "lower_mark_eV": -14.7, "upper_mark_eV": -14.1}, "Ag 4d": {"electrons_per_atom": 9.9, "centre_eV": -3.78, "lower_mark_eV": -4.5, "upper_mark_eV": -2.1}, "U 6d": {"electrons_per_atom": 2.4, "centre_eV": null, "lower_mark_eV": null, "upper_mark_eV": -2.6}, "U 5f": {"electrons_per_atom": 2.9, "centre_eV": -1.19, "lower_mark_eV": -2.9, "upper_mark_eV": -0.3}, "S 3p": {"electrons_per_atom": 4.7, "centre_eV": -3.24, "lower_mark_eV": -4.5, "upper_mark_eV": -2.0}}, "states_at_the_fermi_level_per_eV_per_atom": 0.15, "mean_states_per_eV_per_atom_in_ranges_from_the_fermi_level": {"−1.5 to 0 eV": 0.25, "−0.3 to 0 eV": 0.2, "0 to 0.3 eV": 0.2, "0 to 1.5 eV": 0.79}, "shares_at_the_fermi_level_percent": {"U 5f": 80, "S 3p": 10, "U 6d": 7, "the rest": 3}, "states_at_the_fermi_level_per_eV_per_atom_of_its_element": {"Ag 4d": 0.003, "U 6d": 0.058, "U 5f": 0.71, "S 3p": 0.03}}, "structure": {"cell": {"a": 6.979, "b": 12.091, "c": 7.614, "beta": 107.53}, "sites": [["K", "2a", 0, 0, 0], ["K", "4g", 0, 0.3433, 0], ["Ag", "2d", 0, 0.5, 0.5], ["U", "4h", 0, 0.1675, 0.5], ["S", "4i", 0.2169, 0, 0.7026], ["S", "8j", 0.246, 0.3229, 0.7082]], "relaxed_in": "r²SCAN+rVV10", "starting_structure": "a calculated one from the Alexandria database"}, "ground_state": {"method": "r²SCAN+rVV10", "program": "our DFT code", "energy_above_hull_meV_per_atom": 23, "magnetic_order": "ferromagnetic", "kind_of_order_is_decided_in_this_method": false}, "notes_on_the_results": {"notes": ["Part of U 6d lies far down, among the s bands, which pull its lower mark down to −13.0 eV, and can pull its centre too, which comes out at −5.25 eV, so neither is given as a value.", "Within 1.5 eV of the Fermi level the density of states, per eV and atom and averaged over about 0.1 eV, is highest (2.76) at +1.45 eV. Unaveraged, it is under 0.002, as in a gap or a very light band, from about −1.43 to −0.93 eV.", "The remaining notes are on the crystal's structure and ground state.", "The magnetic order is undecided, since the lowest states are too close to rank with confidence.", "The ground state's bands, in r²SCAN+rVV10, touch or overlap only slightly, and that functional can close a real gap."]}, "run_times": {"this_property": ["Our DFT code, r²SCAN+rVV10 single point with density of states (12 atoms, 180 k-points, 1,089-point k-mesh for the density of states, spin-polarised): 2.6 min on 16 vCPUs (Intel Xeon)."]}}